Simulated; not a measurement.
{"formula": "Rb3In3SnO8", "space_group": "R-3m", "property": "electric field gradients and quadrupole couplings", "method": {"name": "r²SCAN", "program": "dft", "known_error": "In our tests on 74 crystals, 83 quadrupole couplings of various elements lay typically 10% from the measured ones, and within 25% four times in five, though small ones can be far off."}, "notes": ["The gradients are for atoms at rest. Vzz is the tensor's principal value of largest size. A coupling is the size of eQVzz/h, for the isotope's tabulated quadrupole moment Q (Stone, IAEA, INDC(NDS)-0833, 2021). A site's number counts its element's sites in the structure's order.", "Spin–orbit coupling is left out, which can move the gradients at and beside In and Sn. In our tests it moved some heavy elements' by next to nothing, and Bi's in Bi₂Se₃ by over half.", "The remaining notes are on the crystal's structure and ground state.", "The gap in r²SCAN is typically 20 to 30% too narrow, by our tests."], "caution": "Some of these results are doubtful; see the notes after them.", "structure": {"cell": {"a": 6.56, "c": 19.626}, "sites": [["Rb", "9d", 0.5, 0, 0.5], ["In", "9e", 0.5, 0, 0], ["Sn", "3a", 0, 0, 0], ["O", "6c", 0, 0, 0.2773], ["O", "18h", 0.1585, 0.8415, 0.0557]], "relaxed_in": "r²SCAN", "starting_structure": "a guess, made by putting other elements into another crystal's structure, and relaxing or resizing it with learned potentials"}, "values": {"sites": {"Rb": {"Vzz_1e21_V_per_m2": -13.4, "asymmetry": 0.41, "isotope": "87Rb", "quadrupole_coupling_size_MHz": 43.2, "highest_NQR_line_MHz": 22.2}, "In": {"Vzz_1e21_V_per_m2": 8.65, "asymmetry": 0.14, "Vzz_axis": "at 75° to its shortest bond (to O)", "isotope": "115In", "quadrupole_coupling_size_MHz": 162, "highest_NQR_line_MHz": 26.9}, "Sn": {"Vzz_1e21_V_per_m2": 6.46, "asymmetry": 0.0}, "O1": {"Vzz_1e21_V_per_m2": -2.64, "asymmetry": 0.0, "isotope": "17O", "quadrupole_coupling_size_MHz": 1.63, "highest_NQR_line_MHz": 0.49}, "O2": {"Vzz_1e21_V_per_m2": 4.17, "asymmetry": 0.92, "isotope": "17O", "quadrupole_coupling_size_MHz": 2.58, "highest_NQR_line_MHz": 0.692}}}, "ground_state": {"method": "r²SCAN", "program": "dft", "energy_above_hull_meV_per_atom": 1, "magnetic_order": "none"}, "notes_on_the_results": {"notes": ["Among the atoms of In, Vzz lies along 3 different directions.", "By Löwdin's projections, In's p orbital along the axis of Vzz holds 0.40 electrons, and the two across it 0.41 each on average. These counts move charge from anions to cations, so they compare only between sites with like neighbours, and to about 0.03 electron. In our tests an imbalance of under 0.2 electron followed the gradient poorly.", "Where the asymmetry is near 1, Vzz's sign and axis say little."]}, "run_times": {"this_property": ["r²SCAN single point with electric field gradients (15 atoms, 196 k-points): 19 s on 4 vCPUs (Intel Xeon).", "r²SCAN single point (15 atoms, 196 k-points): 14 s on 4 vCPUs (Intel Xeon).", "Together these used 2.2 vCPU-minutes."]}}